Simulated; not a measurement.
{"molecule": "PbBr", "what": "The cross section and rate for the ionisation of lead monobromide by electrons, with its polarisability, in the gas", "formula": "BrPb", "about": "Each species is calculated as one molecule in vacuum, in its lowest form found. Molecules are chosen to fill series, and some have never been made.", "series": ["The ions of MBr, in the gas", "The ions of PbX, in the gas", "The ions of PbBrₙ, in the gas"], "method": {"structure": "The lowest form found of the neutral, a doublet, from starts that the learned potential OrbMol-v2 proposed. It was relaxed in ωB97X-D3(BJ), in PySCF.", "cross_section": "The binary-encounter-Bethe (BEB) model of Kim and Rudd (Phys. Rev. A 50, 3954), a formula with no fitted constant, on the binding and kinetic energies of Hartree–Fock orbitals from PySCF 2.15.1. Those are in def2-TZVP. The level with the largest share (93%) of the orbital that ωB97X-D3(BJ)'s ion lacks is moved to ωB97M-V's vertical ionisation energy, as is any that lies above that, and the others keep Hartree–Fock's energies, which are often too deep. The rates depend strongly on those levels, so they're rougher than the peak. It's the total over all the ions that a collision gives, but leaves out excitation followed by autoionisation. Orbitals of like energies are listed together. Atoms beyond Ne have that basis uncontracted, and SBKJC core potentials, after Huo and Kim (Chem. Phys. Lett. 319, 576). Ionisation from those cores is left out. Pb's 5d shell would add 13% to PbF2's peak.", "on_G₀W₀'s_levels": "The same sum, on ωB97X-D3(BJ)'s orbitals in that basis, with their binding energies from PySCF's G₀W₀ (density-fitted, by analytic continuation), and with no level moved. Each estimates a band of the photoelectron spectrum, without spin–orbit coupling, though beyond about 20 eV a real band often breaks up into satellites. Levels that DFT puts deeper than 40 eV only keep DFT's energies, and are marked so. A level's make-up is Löwdin's, in the free atoms' orbitals. Each spin has levels of its own, which only roughly stand for the ion's multiplets.", "dipole_and_polarisability": "ωB97M-V without its VV10 term, in PySCF, with all electrons in x2c-TZVPPall and diffuse functions. The polarisability is the electronic part alone, from the dipole in small static fields."}, "checks_against_measurements": ["On 13 measured peak cross sections of main-group molecules (etchants, CO2 and halides of Si, Ga, Ge and Sn), BEB on Hartree–Fock's levels is off by a mean of 1.54 Å² (20.6%), and it misses the limits that were set beforehand (20% in values, 50% in their differences, and 85% of those with the right sign). Its mean signed error is -9.8%, and its largest is 3.71 Å². Its differences between related molecules are 38% off, and 10 of the 11 that are clearly not zero have the right sign. On those 13, BEB on G₀W₀'s levels is off by 22.7%, and misses the limits too. On 7 more (alcohols, oxides of nitrogen and C2H2), which are too few to judge, the two are off by 12.5% and 20.6%, or 16.1% and 19.5% with a rough value for SiMe4.", "The rates, and the cross sections away from the peak, aren't checked.", "On 240 measured photoelectron bands up to 20 eV, of 50 small closed-shell molecules with no metal (matched in order), G₀W₀ is off by a mean of 0.24 eV (1.6%) and at most 1.0 eV, which passes the limit of 3% that was set beforehand. On 58 measured first bands of closed shells, many with heavy atoms, G₀W₀ is off by a mean of 0.15 eV (1.3%) and at most 0.5 eV, which passes the limit of 3% that was set beforehand. Radicals' aren't checked.", "On 16 measured polarisabilities (of hydrides, halides, three metallocenes and OsO4), ωB97M-V is off by a mean of 0.31 Å³ (3.6%), which passes the limit of 6% that was set beforehand, as do its trends. It had no case like this one, so this counts as unchecked."], "vertical_ionisation_energy_eV": {"ωB97M-V": 7.41, "PBE0-D3(BJ)": 7.38, "r²SCAN-D4": 7.41, "B2GP-PLYP-D3(BJ)": 7.32, "CCSD(T)": 7.35}, "Hartree–Fock_orbitals_[binding_eV,kinetic_eV,electrons]": [[7.1, 9.4, 1, "moved to the ionisation energy"], [10.6, 16.0, 2], [10.8, 16.2, 3], [11.1, 16.1, 1], [15.9, 9.6, 1], [17.4, 8.9, 1], [26.9, 12.7, 2]], "BEB_cross_section_Å²": {"8 eV": 0.15, "10 eV": 0.652, "12 eV": 1.65, "15 eV": 3.44, "20 eV": 5.69, "30 eV": 8.01, "50 eV": 9.07, "70 eV": 8.76, "100 eV": 7.9, "200 eV": 5.62, "500 eV": 3.04, "1000 eV": 1.78}, "its_peak": {"eV": 50, "Å²": 9.07}, "BEB_rate_coefficient_for_Maxwellian_electrons_m³_per_s": {"kT = 2 eV": {"value": 9e-16, "with_the_methods'_highest_and_lowest_ionisation_energies": [9e-16, 9.4e-16]}, "kT = 3 eV": {"value": 5e-15, "with_the_methods'_highest_and_lowest_ionisation_energies": [5e-15, 5.1e-15]}, "kT = 5 eV": {"value": 2.3e-14, "with_the_methods'_highest_and_lowest_ionisation_energies": [2.3e-14, 2.4e-14]}, "kT = 10 eV": {"value": 9e-14, "with_the_methods'_highest_and_lowest_ionisation_energies": [9e-14, 9e-14]}}, "on_G₀W₀'s_levels": {"G₀W₀_levels_[binding_eV,kinetic_eV,electrons,make-up]": [[6.9, 9.6, 1, "87% Pb 6p"], [10.3, 16.6, 3, "94% Br 4p"], [10.4, 16.0, 2, "78% Br 4p"], [10.6, 15.9, 1, "69% Br 4p"], [15.5, 9.3, 1, "79% Pb 6s"], [16.3, 9.1, 1, "82% Pb 6s"], [23.1, 12.9, 2, "90% Br 4s"]], "BEB_cross_section_Å²": {"8 eV": 0.324, "10 eV": 0.891, "12 eV": 2.17, "15 eV": 4.08, "20 eV": 6.45, "30 eV": 8.9, "50 eV": 9.91, "70 eV": 9.5, "100 eV": 8.51, "200 eV": 6.02, "500 eV": 3.24, "1000 eV": 1.89}, "its_peak": {"eV": 49, "Å²": 9.91}, "BEB_rate_coefficient_for_Maxwellian_electrons_m³_per_s": {"kT = 2 eV": 1.2e-15, "kT = 3 eV": 6.3e-15, "kT = 5 eV": 2.8e-14, "kT = 10 eV": 1e-13}, "agreement": "Its first level, at 6.93 eV, is 1% above ωB97M-V's vertical ionisation energy without its spin–orbit shift. Its peak is 9% above that on Hartree–Fock's levels, and its rate at kT = 3 eV is 26% above theirs."}, "in_ωB97M-V": {"dipole_moment_D": 3.48, "mean_polarisability_Å³": 11.8}, "atoms_in_ωB97X-D3(BJ)_Å": "Pb 0.000 0.000 0.000; Br -0.234 -2.552 0.270", "run_times": ["ωB97X-D3(BJ) relaxations of a neutral species, with its vibrations, and its single points in four functionals and with spin–orbit coupling, and its ions at that structure, its Hartree–Fock orbitals and its dipole in small fields, in PySCF (2 atoms): 238 s on 4 vCPUs (AMD EPYC).", "ωB97X-D3(BJ) single points of a neutral and its cation, with the neutral's Hartree–Fock orbitals and G0W0 levels, in PySCF (2 atoms): 24 s on 4 vCPUs (AMD EPYC)."]}